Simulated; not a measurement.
{"material": "VIr on β-Ga₂O₃(001)", "family": "contacts to zinc oxide and gallium oxide", "design": {"semiconductor": "beta-Ga2O3", "face": "(001)", "contact": "VIr"}, "name": "VIr on β-Ga₂O₃(001)", "semiconductor": "beta-Ga2O3", "semiconductor_face": "(001)", "contact": "VIr", "contact_structure": "relaxed from COD 2310206", "contact_space_group": "Cmmm", "spin": "none, so any magnetic order is left out", "terminating_element": null, "segregated_element": null, "method": "Periodic cells of alternating semiconductor and contact, each with two interfaces and its own orientation of the contact, which takes the strain. The learned potential PET-MAD chose each cell's endings and arrangement. The DFT code then relaxed all but the semiconductor's middle in r²SCAN (PAW, 480 eV). A barrier joins r²SCAN's Fermi level to the bulk's HSE06 band edges through the electrostatic potential in that middle. It and the interface energy are means of the cell's two interfaces. The interface energy is against the bulk semiconductor and the strained contact, whose strain energy is the learned potential's, at the chemical potentials given, which are in the middle of any range that is left free, and against the pure element for any added atoms. That with no reservoir has each cell at the potentials that favour it least, of those that the two crystals allow. A relaxation has settled once its forces are under 0.12 eV/Å and the next step promises under 0.03 eV, or once they are under 0.35 eV/Å and two steps have gained under 0.03 eV.", "check_against_measurements": {"summary": "This method failed its comparison with measurements on such contacts. Against published electron barriers of 28 contacts on ZnO and β-Ga₂O₃, it was 0.57 eV off (root mean square), and 0.28 eV too low on average. The difference between two contacts was 0.75 eV off, which is worse than the 0.25 eV of predicting none, as it makes barriers vary with the metal far more than measured ones do. Compounds and interface energies are unchecked. That comparison came before the search was made to favour stoichiometric faces, and a rerun of most of its cases was still worse than predicting none. The calculated gaps of ZnO and β-Ga₂O₃ are only 2.50 and 4.19 eV, against a measured 3.35 (as quoted in Allen's thesis, University of Canterbury, 2008) and 4.88 (as quoted by Mock et al., Physical Review B 96, 245205, 2017), so hole barriers are probably too low. So these values are this method's, and aren't known to be a real contact's.", "properties": {}}, "notes": ["with one cell, the barrier is that of the arrangement found, and another search could give a different one", "every interface is clean and at 0 K; the search lets the outer 3 to 4 Å of each crystal mix, which for a reactive metal can take up most or all of the contact, as that may be only 11 Å thick", "the search is short and can miss the lowest arrangement, and the barriers have no image lowering or band bending", "the k-mesh is shifted to leave out the zone's centre, so states at a band's very edge aren't sampled; a negative barrier means that the Fermi level lies in the band, and its size is rough", "in choosing the cells, any more or less O than a stoichiometric face has was priced at whichever end of the semiconductor's range of chemical potentials favours it least"], "caution": "Some of these results are doubtful; see the notes after them.", "electron_barrier_eV": -0.05, "hole_barrier_eV": 4.24, "hse06_band_gap_eV": 4.19, "interface_energy_J_per_m2": 0.12, "interface_energy_with_no_reservoir_J_per_m2": 2.11, "values_are": "means over the cells", "cells_without_a_result": 0, "barrier_standard_error_eV": 0.27, "barrier_standard_error_is": "from the 0.27 eV by which such a contact's cells usually scatter", "chemical_potentials_against_the_elements_eV": {"Ga": -2.61, "O": -1.74, "V": -0.61, "Ir": -0.61}, "cells": [{"contact_face": "(010)", "contact_strains_percent": [-2.6, -5.3], "area_angstrom2": 74.5, "formula": "Ga65Ir40O105V49", "electron_barrier_eV": -0.05, "hole_barrier_eV": 4.24, "interface_energy_J_per_m2": 0.12, "rough_electron_barriers_at_the_semiconductors_upper_and_lower_faces_from_the_field_in_its_middle_eV": [-0.23, 0.12], "k_mesh": [4, 2, 1], "largest_force_eV_per_angstrom": 0.118, "relaxation_settled": true, "thickest_mixed_layer_angstrom": 0.4, "contact_atoms": 89, "contact_atoms_over_3.6_angstrom_from_the_semiconductors": 54, "structure_from_the_learned_potential": {"lattice_angstrom": [[-6.077, 0.0, 0.0], [0.0, -12.256, 0.0], [-1.519, -2.796, 40.129]], "species": ["Ir", "Ir", "Ir", "Ir", "Ir", "Ir", "Ir", "Ir", "Ir", "Ir", "V", "V", "V", "V", "V", "V", "V", "V", "V", "V", "O", "O", "O", "O", "O", "O", "O", "O", "O", "O", "Ga", "Ga", "Ga", "Ga", "O", "Ga", "O", "O", "Ga", "Ga", "Ga", "O", "O", "O", "O", "O", "O", "O", "O", "Ga", "Ga", "Ga", "Ga", "O", "O", "O", "O", "Ga", "Ga", "Ga", "Ga", "O", "O", "O", "O", "O", "O", "O", "O", "Ga", "Ga", "Ga", "Ga", "O", "O", "O", "O", "Ga", "Ga", "Ga", "Ga", "O", "O", "O", "O", "O", "O", "O", "O", "Ga", "Ga", "Ga", "Ga", "O", "O", "O", "O", "Ga", "Ga", "Ga", "Ga", "O", "O", "O", "O", "O", "O", "O", "O", "Ga", "Ga", "Ga", "Ga", "O", "O", "O", "O", "Ga", "Ga", "Ga", "Ga", "O", "O", "O", "O", "O", "O", "O", "O", "Ga", "Ga", "Ga", "Ga", "O", "O", "O", "O", "Ga", "Ga", "Ga", "Ga", "O", "O", "O", "O", "O", "O", "O", "O", "Ga", "Ga", "Ga", "Ga", "O", "O", "O", "O", "Ga", "Ga", "Ga", "Ga", "O", "O", "O", "O", "O", "O", "O", "O", "Ga", "Ga", "Ga", "Ga", "O", "O", "O", "Ga", "Ga", "O", "Ga", "Ga", "O", "O", "O", "O", "O", "O", "O", "O", "V", "V", "V", "V", "V", "V", "V", "V", "Ga", "V", "Ir", "Ir", "Ir", "Ir", "Ir", "Ir", "Ir", "Ir", "Ir", "Ir", "V", "V", "V", "V", "V", "V", "V", "V", "V", "V", "Ir", "Ir", "Ir", "Ir", "Ir", "Ir", "Ir", "Ir", "Ir", "Ir", "V", "V", "V", "V", "V", "V", "V", "V", "V", "V", "Ir", "Ir", "Ir", "Ir", "Ir", "Ir", "Ir", "Ir", "Ir", "Ir", "V", "V", "V", "V", "V", "V", "V", "V", "V", "V"], "cartesian_positions_angstrom": [[-3.596, -3.746, -15.012], [-1.213, -8.625, -14.581], [-6.073, -11.095, -14.317], [-4.885, -1.215, -14.605], [-2.387, -6.178, -14.469], [-1.185, -2.487, -14.672], [-4.828, -7.383, -14.45], [-2.416, -0.01, -14.525], [-6.018, -4.966, -14.456], [-3.608, -9.855, -14.339], [-3.029, -2.037, -13.078], [-5.3, -3.043, -13.02], [-5.548, -9.093, -12.814], [-1.952, -4.27, -12.916], [-2.926, -7.909, -12.675], [-4.218, -11.788, -12.73], [-4.058, -5.484, -12.714], [-1.738, -10.491, -12.598], [-0.538, -6.794, -12.619], [-0.854, -0.687, -12.578], [-3.657, -3.639, -12.018], [-1.25, -8.604, -11.682], [-4.377, -8.46, -11.52], [-5.898, -2.075, -11.583], [-2.399, -1.58, -11.465], [-1.253, -11.709, -10.975], [-3.211, -6.103, -10.944], [-0.113, -6.134, -10.868], [-4.406, -11.929, -10.859], [-1.601, -3.909, -10.202], [-3.142, -2.835, -10.199], [-0.096, -2.876, -9.954], [-1.333, -8.988, -9.879], [-4.358, -9.006, -9.797], [-2.848, -9.986, -9.798], [-2.87, -11.906, -9.653], [-5.896, -9.927, -9.652], [-4.643, -3.835, -9.708], [-1.627, -5.76, -9.634], [-4.64, -5.749, -9.58], [-5.921, -11.82, -9.572], [-3.055, -1.457, -8.906], [-0.026, -1.4, -8.872], [-1.558, -7.544, -8.813], [-4.562, -7.533, -8.751], [-1.49, -11.661, -8.176], [-3.036, -5.503, -8.205], [-0.046, -5.519, -8.19], [-4.519, -11.667, -8.137], [-4.52, -1.258, -7.402], [-1.488, -1.253, -7.41], [-0.02, -7.353, -7.355], [-3.06, -7.349, -7.356], [-1.486, -3.202, -7.3], [-3.083, -9.3, -7.159], [-0.041, -9.287, -7.094], [-4.546, -3.171, -7.125], [-3.016, -4.165, -6.846], [-6.057, -4.191, -6.826], [-1.562, -10.324, -6.817], [-4.599, -10.327, -6.802], [-4.574, -6.974, -6.245], [-3.0, -0.93, -6.281], [-1.541, -6.997, -6.256], [0.021, -0.922, -6.277], [-4.562, -10.784, -5.048], [-3.026, -4.62, -5.079], [-1.53, -10.779, -5.058], [-0.005, -4.635, -5.064], [-4.557, -7.505, -4.484], [-3.038, -1.377, -4.484], [-1.519, -7.505, -4.484], [0.0, -1.377, -4.484], [-4.557, -2.371, -4.196], [-3.038, -8.498, -4.196], [-1.519, -2.371, -4.196], [0.0, -8.498, -4.196], [-4.557, -4.28, -3.866], [-3.038, -10.408, -3.866], [-1.519, -4.28, -3.866], [0.0, -10.408, -3.866], [-4.557, -6.171, -3.178], [-3.038, -0.043, -3.178], [-1.519, -6.171, -3.178], [0.0, -0.043, -3.178], [-4.557, -10.242, -2.462], [-3.038, -4.115, -2.462], [-1.519, -10.242, -2.462], [0.0, -4.115, -2.462], [-4.557, -12.133, -1.775], [-3.038, -6.005, -1.775], [-1.519, -12.133, -1.775], [0.0, -6.005, -1.775], [-4.557, -1.787, -1.445], [-3.038, -7.915, -1.445], [-1.519, -1.787, -1.445], [0.0, -7.915, -1.445], [-4.557, -8.908, -1.156], [-3.038, -2.78, -1.156], [-1.519, -8.908, -1.156], [0.0, -2.78, -1.156], [-4.557, -5.652, -0.616], [-3.038, -11.78, -0.616], [-1.519, -5.652, -0.616], [0.0, -11.78, -0.616], [-4.557, -9.376, 0.616], [-3.038, -3.248, 0.616], [-1.519, -9.376, 0.616], [0.0, -3.248, 0.616], [-4.557, -6.119, 1.156], [-3.038, -12.247, 1.156], [-1.519, -6.119, 1.156], [0.0, -12.247, 1.156], [-4.557, -0.985, 1.445], [-3.038, -7.113, 1.445], [-1.519, -0.985, 1.445], [0.0, -7.113, 1.445], [-4.557, -2.894, 1.775], [-3.038, -9.022, 1.775], [-1.519, -2.894, 1.775], [0.0, -9.022, 1.775], [-4.557, -4.785, 2.462], [-3.038, -10.913, 2.462], [-1.519, -4.785, 2.462], [0.0, -10.913, 2.462], [-4.557, -8.857, 3.178], [-3.038, -2.729, 3.178], [-1.519, -8.857, 3.178], [0.0, -2.729, 3.178], [-4.557, -10.747, 3.866], [-3.038, -4.619, 3.866], [-1.519, -10.747, 3.866], [0.0, -4.619, 3.866], [-4.557, -0.401, 4.196], [-3.038, -6.529, 4.196], [-1.519, -0.401, 4.196], [0.0, -6.529, 4.196], [-4.557, -7.522, 4.484], [-3.038, -1.394, 4.484], [-1.519, -7.522, 4.484], [0.0, -1.394, 4.484], [-4.547, -4.256, 5.069], [-3.048, -10.4, 5.068], [-1.511, -4.252, 5.061], [-0.007, -10.402, 5.072], [-4.518, -8.001, 6.26], [-3.078, -1.858, 6.283], [-1.486, -8.02, 6.253], [-0.035, -1.868, 6.275], [-1.473, -4.711, 6.815], [-3.082, -10.852, 6.825], [-4.508, -4.712, 6.828], [-0.043, -10.846, 6.835], [-6.028, -5.727, 7.16], [-2.986, -5.723, 7.184], [-1.564, -11.865, 7.185], [-4.604, -11.854, 7.224], [-6.038, -7.664, 7.354], [-2.996, -7.674, 7.372], [-1.558, -1.538, 7.395], [-4.603, -1.531, 7.4], [-6.006, -9.481, 8.146], [-2.997, -9.516, 8.161], [-1.587, -3.375, 8.165], [-4.612, -3.367, 8.181], [-1.491, -7.474, 8.793], [-4.479, -7.482, 8.836], [-0.042, -1.382, 8.882], [-3.098, -1.338, 8.92], [-1.304, -9.244, 9.609], [-4.376, -9.288, 9.608], [-0.183, -3.198, 9.617], [-3.223, -3.165, 9.624], [-0.233, -5.09, 9.784], [-1.255, -11.138, 9.785], [-3.311, -5.056, 9.837], [-1.784, -6.027, 9.868], [-2.798, -12.096, 9.95], [-4.368, -11.169, 9.933], [-5.867, -12.199, 9.989], [-4.813, -6.093, 9.949], [-5.856, -8.881, 10.835], [-2.786, -9.116, 10.874], [-1.74, -3.067, 10.891], [-4.809, -3.15, 10.997], [-5.755, -0.617, 11.677], [-2.36, -0.329, 11.653], [-1.922, -6.619, 11.578], [-4.962, -6.432, 11.763], [-5.619, -8.361, 12.68], [-2.448, -9.447, 12.73], [-5.498, -2.258, 12.703], [-4.513, -4.542, 12.638], [-2.102, -3.336, 12.737], [-3.342, -7.167, 12.822], [-0.922, -12.113, 12.975], [-0.703, -6.043, 12.872], [-4.539, -10.762, 13.172], [-3.382, -0.862, 13.047], [-0.385, -10.178, 14.522], [-3.894, -2.862, 14.54], [-2.679, -5.259, 14.43], [-1.458, -7.74, 14.47], [-5.167, -0.458, 14.824], [-1.471, -1.644, 14.519], [-0.243, -4.048, 14.406], [-5.092, -6.485, 14.683], [-3.902, -8.882, 14.832], [-2.709, -11.442, 14.898], [-0.875, -5.753, 16.417], [-2.064, -3.549, 16.464], [-5.845, -8.207, 16.429], [-4.667, -10.773, 16.435], [-3.276, -1.256, 16.5], [-4.485, -4.613, 16.458], [-5.758, -2.428, 16.484], [-3.203, -6.904, 16.433], [-1.989, -9.455, 16.438], [-0.896, -12.148, 16.496], [-0.258, -4.077, 18.404], [-1.491, -1.627, 18.34], [-5.114, -6.497, 18.248], [-3.917, -8.922, 18.105], [-2.729, -11.4, 18.081], [-3.91, -2.856, 18.446], [-5.134, -0.397, 18.201], [-2.681, -5.292, 18.378], [-1.474, -7.708, 18.271], [-0.277, -10.164, 18.206], [-4.555, -4.865, 20.163], [-5.737, -2.123, 20.077], [-3.325, -7.238, 20.118], [-2.154, -9.574, 20.033], [-0.907, -11.886, 20.017], [-2.082, -3.498, 20.125], [-3.317, -0.791, 20.029], [-0.811, -6.041, 20.159], [-5.678, -8.381, 20.088], [-4.524, -10.711, 20.018], [-3.918, -2.807, 21.754], [-5.141, -0.364, 21.855], [-2.701, -5.284, 21.916], [-1.474, -7.784, 21.924], [-0.28, -10.214, 21.888], [-1.492, -1.573, 21.81], [-2.708, -11.413, 21.906], [-0.267, -4.034, 21.879], [-5.115, -6.53, 22.121], [-3.921, -9.001, 21.974], [-2.109, -3.245, 23.687], [-3.345, -0.991, 23.742], [-0.98, -5.827, 23.654], [-5.793, -8.558, 23.725], [-4.563, -10.928, 23.767], [-5.773, -2.084, 23.732], [-0.874, -12.1, 23.795], [-4.514, -4.433, 23.663], [-3.139, -7.239, 23.719], [-2.079, -9.698, 23.76]]}, "structure_relaxed_in_r2scan": {"lattice_angstrom": [[-6.077, 0.0, 0.0], [0.0, -12.256, 0.0], [-1.508, -2.694, 40.173]], "species": ["Ir", "Ir", "Ir", "Ir", "Ir", "Ir", "Ir", "Ir", "Ir", "Ir", "V", "V", "V", "V", "V", "V", "V", "V", "V", "V", "O", "O", "O", "O", "O", "O", "O", "O", "O", "O", "Ga", "Ga", "Ga", "Ga", "O", "Ga", "O", "O", "Ga", "Ga", "Ga", "O", "O", "O", "O", "O", "O", "O", "O", "Ga", "Ga", "Ga", "Ga", "O", "O", "O", "O", "Ga", "Ga", "Ga", "Ga", "O", "O", "O", "O", "O", "O", "O", "O", "Ga", "Ga", "Ga", "Ga", "O", "O", "O", "O", "Ga", "Ga", "Ga", "Ga", "O", "O", "O", "O", "O", "O", "O", "O", "Ga", "Ga", "Ga", "Ga", "O", "O", "O", "O", "Ga", "Ga", "Ga", "Ga", "O", "O", "O", "O", "O", "O", "O", "O", "Ga", "Ga", "Ga", "Ga", "O", "O", "O", "O", "Ga", "Ga", "Ga", "Ga", "O", "O", "O", "O", "O", "O", "O", "O", "Ga", "Ga", "Ga", "Ga", "O", "O", "O", "O", "Ga", "Ga", "Ga", "Ga", "O", "O", "O", "O", "O", "O", "O", "O", "Ga", "Ga", "Ga", "Ga", "O", "O", "O", "O", "Ga", "Ga", "Ga", "Ga", "O", "O", "O", "O", "O", "O", "O", "O", "Ga", "Ga", "Ga", "Ga", "O", "O", "O", "Ga", "Ga", "O", "Ga", "Ga", "O", "O", "O", "O", "O", "O", "O", "O", "V", "V", "V", "V", "V", "V", "V", "V", "Ga", "V", "Ir", "Ir", "Ir", "Ir", "Ir", "Ir", "Ir", "Ir", "Ir", "Ir", "V", "V", "V", "V", "V", "V", "V", "V", "V", "V", "Ir", "Ir", "Ir", "Ir", "Ir", "Ir", "Ir", "Ir", "Ir", "Ir", "V", "V", "V", "V", "V", "V", "V", "V", "V", "V", "Ir", "Ir", "Ir", "Ir", "Ir", "Ir", "Ir", "Ir", "Ir", "Ir", "V", "V", "V", "V", "V", "V", "V", "V", "V", "V"], "cartesian_positions_angstrom": [[-3.61, -3.82, -14.907], [-1.195, -8.683, -14.682], [-6.08, -11.147, -14.352], [-4.91, -1.287, -14.579], [-2.375, -6.257, -14.432], [-1.201, -2.56, -14.598], [-4.827, -7.425, -14.487], [-2.421, -0.067, -14.55], [-6.025, -5.024, -14.474], [-3.618, -9.912, -14.4], [-3.044, -2.019, -13.053], [-5.303, -3.111, -12.993], [-5.574, -9.125, -12.87], [-1.94, -4.36, -12.907], [-2.942, -8.126, -12.808], [-4.255, -11.852, -12.736], [-4.059, -5.509, -12.702], [-1.708, -10.49, -12.664], [-0.511, -6.808, -12.633], [-0.836, -0.756, -12.609], [-3.599, -3.657, -11.973], [-1.268, -8.628, -11.686], [-4.344, -8.528, -11.566], [-5.805, -2.076, -11.548], [-2.37, -1.577, -11.437], [-1.21, -11.701, -10.952], [-3.214, -6.046, -10.862], [-0.115, -6.145, -10.823], [-4.361, -11.898, -10.848], [-1.571, -3.892, -10.084], [-3.121, -2.841, -10.202], [-0.07, -2.857, -9.938], [-1.331, -8.983, -9.884], [-4.343, -8.992, -9.826], [-2.839, -9.98, -9.716], [-2.785, -11.918, -9.729], [-5.883, -9.897, -9.612], [-4.626, -3.818, -9.638], [-1.652, -5.761, -9.65], [-4.657, -5.733, -9.584], [-5.874, -11.793, -9.589], [-3.038, -1.441, -8.877], [-0.006, -1.382, -8.842], [-1.549, -7.543, -8.787], [-4.55, -7.534, -8.743], [-1.49, -11.645, -8.144], [-3.023, -5.496, -8.145], [-0.021, -5.509, -8.142], [-4.551, -11.646, -8.092], [-4.518, -1.225, -7.416], [-1.491, -1.222, -7.418], [-0.02, -7.338, -7.371], [-3.058, -7.33, -7.365], [-1.479, -3.168, -7.209], [-3.084, -9.276, -7.078], [-0.047, -9.264, -7.033], [-4.536, -3.138, -7.056], [-3.01, -4.146, -6.843], [-6.045, -4.171, -6.825], [-1.567, -10.312, -6.822], [-4.606, -10.306, -6.803], [-4.575, -6.978, -6.226], [-3.003, -0.91, -6.257], [-1.538, -6.991, -6.233], [0.018, -0.911, -6.253], [-4.563, -10.76, -5.023], [-3.027, -4.604, -5.049], [-1.529, -10.759, -5.033], [-0.002, -4.615, -5.038], [-4.557, -7.505, -4.484], [-3.038, -1.377, -4.484], [-1.519, -7.505, -4.484], [0.0, -1.377, -4.484], [-4.557, -2.371, -4.196], [-3.038, -8.498, -4.196], [-1.519, -2.371, -4.196], [0.0, -8.498, -4.196], [-4.557, -4.28, -3.866], [-3.038, -10.408, -3.866], [-1.519, -4.28, -3.866], [0.0, -10.408, -3.866], [-4.557, -6.171, -3.178], [-3.038, -0.043, -3.178], [-1.519, -6.171, -3.178], [0.0, -0.043, -3.178], [-4.557, -10.242, -2.462], [-3.038, -4.115, -2.462], [-1.519, -10.242, -2.462], [0.0, -4.115, -2.462], [-4.557, -12.133, -1.775], [-3.038, -6.005, -1.775], [-1.519, -12.133, -1.775], [0.0, -6.005, -1.775], [-4.557, -1.787, -1.445], [-3.038, -7.915, -1.445], [-1.519, -1.787, -1.445], [0.0, -7.915, -1.445], [-4.557, -8.908, -1.156], [-3.038, -2.78, -1.156], [-1.519, -8.908, -1.156], [0.0, -2.78, -1.156], [-4.557, -5.652, -0.616], [-3.038, -11.78, -0.616], [-1.519, -5.652, -0.616], [0.0, -11.78, -0.616], [-4.557, -9.376, 0.616], [-3.038, -3.248, 0.616], [-1.519, -9.376, 0.616], [0.0, -3.248, 0.616], [-4.557, -6.119, 1.156], [-3.038, -12.247, 1.156], [-1.519, -6.119, 1.156], [0.0, -12.247, 1.156], [-4.557, -0.985, 1.445], [-3.038, -7.113, 1.445], [-1.519, -0.985, 1.445], [0.0, -7.113, 1.445], [-4.557, -2.894, 1.775], [-3.038, -9.022, 1.775], [-1.519, -2.894, 1.775], [0.0, -9.022, 1.775], [-4.557, -4.785, 2.462], [-3.038, -10.913, 2.462], [-1.519, -4.785, 2.462], [0.0, -10.913, 2.462], [-4.557, -8.857, 3.178], [-3.038, -2.729, 3.178], [-1.519, -8.857, 3.178], [0.0, -2.729, 3.178], [-4.557, -10.747, 3.866], [-3.038, -4.619, 3.866], [-1.519, -10.747, 3.866], [0.0, -4.619, 3.866], [-4.557, -0.401, 4.196], [-3.038, -6.529, 4.196], [-1.519, -0.401, 4.196], [0.0, -6.529, 4.196], [-4.557, -7.522, 4.484], [-3.038, -1.394, 4.484], [-1.519, -7.522, 4.484], [0.0, -1.394, 4.484], [-4.548, -4.271, 5.04], [-3.048, -10.421, 5.043], [-1.51, -4.267, 5.033], [-0.008, -10.422, 5.044], [-4.518, -8.018, 6.234], [-3.077, -1.871, 6.258], [-1.484, -8.028, 6.229], [-0.036, -1.882, 6.247], [-1.466, -4.726, 6.815], [-3.094, -10.87, 6.828], [-4.5, -4.727, 6.826], [-0.056, -10.862, 6.832], [-6.022, -5.751, 7.084], [-2.983, -5.75, 7.084], [-1.571, -11.894, 7.12], [-4.615, -11.887, 7.147], [-6.032, -7.686, 7.364], [-2.993, -7.695, 7.376], [-1.56, -1.571, 7.402], [-4.603, -1.566, 7.402], [-6.029, -9.498, 8.105], [-3.015, -9.523, 8.114], [-1.563, -3.39, 8.128], [-4.596, -3.385, 8.145], [-1.49, -7.485, 8.772], [-4.481, -7.493, 8.803], [-0.043, -1.41, 8.841], [-3.097, -1.362, 8.904], [-1.258, -9.257, 9.621], [-4.317, -9.286, 9.658], [-0.219, -3.222, 9.648], [-3.278, -3.187, 9.674], [-0.215, -5.118, 9.717], [-1.262, -11.161, 9.739], [-3.282, -5.088, 9.731], [-1.76, -6.054, 9.892], [-2.802, -12.118, 9.964], [-4.362, -11.188, 9.84], [-5.866, -12.202, 9.931], [-4.784, -6.098, 9.941], [-5.831, -8.858, 10.783], [-2.747, -9.156, 10.823], [-1.764, -3.132, 10.879], [-4.826, -3.181, 10.982], [-5.799, -0.664, 11.588], [-2.368, -0.404, 11.64], [-1.921, -6.6, 11.605], [-4.938, -6.394, 11.752], [-5.614, -8.276, 12.678], [-2.419, -9.408, 12.744], [-5.546, -2.212, 12.712], [-4.591, -4.566, 12.745], [-2.042, -3.354, 12.77], [-3.353, -7.055, 12.896], [-0.871, -12.109, 12.929], [-0.724, -5.992, 12.933], [-4.559, -10.711, 13.07], [-3.409, -0.834, 13.057], [-0.376, -10.132, 14.481], [-3.903, -2.822, 14.554], [-2.684, -5.224, 14.478], [-1.46, -7.708, 14.519], [-5.18, -0.379, 14.796], [-1.468, -1.608, 14.506], [-0.243, -4.004, 14.492], [-5.106, -6.458, 14.764], [-3.906, -8.879, 14.761], [-2.7, -11.398, 14.753], [-0.915, -5.76, 16.444], [-2.074, -3.43, 16.466], [-5.837, -8.289, 16.463], [-4.574, -10.739, 16.458], [-3.26, -1.089, 16.499], [-4.483, -4.555, 16.464], [-5.784, -2.255, 16.482], [-3.221, -7.048, 16.468], [-2.026, -9.503, 16.475], [-0.95, -12.01, 16.488], [-0.27, -4.025, 18.344], [-1.494, -1.571, 18.365], [-5.127, -6.462, 18.214], [-3.926, -8.911, 18.236], [-2.728, -11.37, 18.249], [-3.921, -2.8, 18.362], [-5.144, -0.347, 18.249], [-2.698, -5.244, 18.321], [-1.482, -7.684, 18.302], [-0.279, -10.147, 18.292], [-4.549, -4.727, 20.129], [-5.719, -2.157, 20.114], [-3.333, -7.093, 20.116], [-2.141, -9.518, 20.086], [-0.886, -11.933, 20.094], [-2.101, -3.45, 20.115], [-3.352, -0.872, 20.094], [-0.819, -5.925, 20.128], [-5.685, -8.304, 20.105], [-4.542, -10.731, 20.098], [-3.921, -2.791, 21.87], [-5.143, -0.343, 21.932], [-2.702, -5.238, 21.919], [-1.476, -7.711, 21.909], [-0.284, -10.16, 21.916], [-1.497, -1.559, 21.865], [-2.703, -11.375, 21.919], [-0.271, -4.011, 21.909], [-5.122, -6.475, 22.053], [-3.917, -8.935, 21.946], [-2.097, -3.3, 23.743], [-3.333, -0.968, 23.76], [-0.958, -5.822, 23.706], [-5.766, -8.43, 23.732], [-4.544, -10.788, 23.764], [-5.791, -2.118, 23.761], [-0.857, -12.032, 23.785], [-4.522, -4.507, 23.723], [-3.177, -7.172, 23.738], [-2.089, -9.574, 23.767]]}}], "notes_on_the_results": {"notes": ["in cell 1 the two interfaces together hold much more O than the semiconductor's formula gives, as the search could add and remove atoms; a real contact with less O to draw on could have another barrier", "at electron barriers under 0.31 eV the Fermi level is inside r²SCAN's own conduction band, whose electrons may hold the barrier up", "the search could add or remove atoms at the chemical potentials given, as if from a reservoir, and the interface energy includes what that gained; had the two crystals been their only source, with pure elements left over, the same cells would give 2.11 J/m², or less if those elements reacted in turn", "the valence edge is the highest level on the k-mesh, without spin–orbit coupling, so the gap and the hole barrier may be a little over this method's converged values"]}, "run_times": ["structure search with the learned potential PET-MAD, 5 runs (231 to 259 atoms): 1,075 to 1,486 s each on 16 vCPUs (AMD EPYC).", "r²SCAN relaxation (259 atoms): 1,075 s on 16 vCPUs (Intel Xeon).", "r²SCAN single point (259 atoms): 253 s on 60 vCPUs (AMD EPYC)."]}